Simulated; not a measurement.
{"formula": "Cs3OCl", "space_group": "Pnma", "property": "band gap under pressure", "method": {"name": "r²SCAN+rVV10, from cells of slightly less and more volume with the shape and atoms relaxed, at 0 K", "program": "dft", "known_error": "In our tests of r²SCAN on nine mostly stiff crystals without moments, the gap's dE/d ln V was on average 1.0 eV from the measured one and its dE/dP 7 meV per GPa, though a soft crystal's error per GPa can be many times that."}, "notes": ["The remaining notes are on the crystal's structure and ground state.", "The gap in r²SCAN+rVV10 is typically 20 to 30% too narrow, by our tests."], "caution": "The crystal's structure or ground state is in some doubt; see the notes after the results.", "values": {"gap_slope_with_pressure_meV_per_GPa": 222, "gap_slope_with_log_volume_eV": -4.27, "least_direct_gap_slope_with_log_volume_eV": -4.3, "hydrostatic_bulk_modulus_GPa": 19.2}, "structure": {"cell": {"a": 9.389, "b": 4.379, "c": 16.178}, "sites": [["Cs", "4c", 0.0301, 0.25, 0.1006], ["Cs", "4c", 0.1714, 0.25, 0.5007], ["Cs", "4c", 0.2875, 0.25, 0.7894], ["O", "4c", 0.1639, 0.25, 0.9377], ["Cl", "4c", 0.4237, 0.25, 0.1708]], "relaxed_in": "r²SCAN+rVV10", "starting_structure": "a measured one from the Crystallography Open Database"}, "ground_state": {"method": "r²SCAN+rVV10", "program": "dft", "energy_above_hull_meV_per_atom": 0, "band_gap_eV": 2.32, "magnetic_order": "none"}, "notes_on_the_results": {"notes": ["With 2% less and more volume (steps of 0.02 in ln V), and the shape and atoms relaxed, the pressure changes by +0.41 and −0.36 GPa, which is a bulk modulus of 19.2 GPa. Each 1% of volume changes a by 0.39%, b by 0.28% and c by 0.33%.", "The r²SCAN+rVV10 gap changes by +87 meV when squeezed and by −83 meV when stretched, so dE/d ln V is −4.27 eV and dE/dP is 221.8 meV per GPa.", "The least direct gap changes by +88 meV when squeezed and by −84 meV when stretched, so its dE/d ln V is −4.30 eV and its dE/dP is 223.7 meV per GPa.", "The remaining notes are on the crystal's structure and ground state.", "Learned potentials relaxed some other structures of this formula and put them higher, and DFT didn't calculate them, so one may still be lower."]}, "run_times": {"this_property": ["r²SCAN+rVV10 relaxation in a fixed cell, 6 runs (20 atoms, 72 k-points): from 15 s (1 step) to 32 s (4 steps) on 16 vCPUs (AMD EPYC), summing to 2.6 min.", "r²SCAN+rVV10 single point with band energies, 3 runs (20 atoms, 16 k-points): from 15 s (bands at 45 k-points) to 31 s (bands at 51 k-points) on 16 vCPUs (AMD EPYC), summing to 65 s.", "Together these used 59 vCPU-minutes."]}}